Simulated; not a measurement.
{"material": "amorphous SiO₂/largely crystalline HfO₂ with an oxide layer of 50% Be and 50% Ge", "family": "dipole layers between amorphous silica and largely crystalline hafnia", "design": {"dopant": "Be", "codopant": "Ge", "share": 50}, "added_cations_1e14_per_cm2": {"Be": 3.63, "Ge": 3.63}, "method": "Learned potentials made this structure. NEP89 quenched the two films, and PET-MAD relaxed them, and then, with every mass set to 25 u, melted the middle of the stack at 5000 K, held it at 3200 K for 4.5 ps, cooled it to 1400 K in 9 ps and then to 100 K, and relaxed it. r²SCAN at 500 eV (PAW, Γ point, dipole correction) then relaxed it for up to 12 steps, towards 0.12 eV/Å. Atoms tagged 0 stayed where the potentials put them, and those tagged 2 moved as one body. The undoped stacks' and crystalline oxides' values were calculated beforehand in the DFT code, with the same PAW files. A threshold shift is the vacuum step of a blank, which is the same stack with a layer of HfO₂, less this stack's.", "check_against_measurements": "This method missed its check: for six elements, differences between mean shifts were 0.32 V off, where 0.25 was allowed and predicting no change gives 0.44. That supports a large change's direction, and not its size. The other quantities are unchecked. No measured shift was compared for Be. No measured shift was compared for Ge.", "limits": "There is no silicon channel, gate metal or fixed charge, and the layer was put at the interface by hand. The potentials have no explicit long-range electrostatics. PET-MAD's energies favour large dipoles more than r²SCAN's do, so it probably exaggerates differences between layers. The slab's free faces can set its gap. The melt's height is fixed by an assumed volume for each oxide, which the added thickness mostly repeats.", "note": "This is one small glass. Its step scatters from glass to glass by 0.6 to 1.2 V, depending on the layer, so only the mean of many is a prediction. A state's shares are as the DFT code divides it among the atoms, and another division would give other shares.", "zero_of_the_shifts": "The blank only adds HfO₂ to HfO₂, which should shift nothing, yet its vacuum step lies 0.26 ± 0.05 V from that of the stack with no layer, for an unknown cause. So the zero of these shifts is unsure by about that much, and those from the blank were mostly more negative than the measured ones.", "threshold_shift_of_all_cells_V": {"mean": 0.158, "standard_error": 0.072, "cells": 126, "mean_from_the_stack_with_no_layer": 0.423}, "r2SCAN": {"vacuum_step_hafnia_less_silica_eV": -2.205, "slab_gap_eV": 4.048, "highest_filled_state_shares": {"O": 0.95, "Si": 0.03, "Hf": 0.0, "Be": 0.0, "Ge": 0.01}, "lowest_empty_state_shares": {"O": 0.4, "Si": 0.0, "Hf": 0.6, "Be": 0.0, "Ge": 0.0}, "threshold_shift_V": 0.612, "largest_force_left_eV_per_angstrom": 0.045, "dopants": {"Be": {"effective_coordination_number": 2.99, "oxygen_bond_angstrom": 1.562, "share_of_its_oxygens_on_Si": 0.27, "share_of_its_oxygens_on_Hf": 0.55}, "Ge": {"effective_coordination_number": 4.03, "oxygen_bond_angstrom": 1.766, "share_of_its_oxygens_on_Si": 0.2, "share_of_its_oxygens_on_Hf": 0.6}}, "Si_O_Si_bridges": 45, "oxygens_on_one_Si": 7, "O_O_bonds": 0}, "structure_from_the_learned_potentials": {"cell_angstrom": [10.5, 10.5, 28.0], "elements": "O O O Si O O Si O O Si Si Si O O Si Si O Si O Si O Si Si Si O O Si O Si O O O Si Si O O Si O O Si O O Si O O O O O O O O O O Si O Si Si O O Si O O O O O O O O Si O O O O O O O Hf Hf Hf Hf Hf Hf O Hf O Hf O O O O Hf O Hf O O O Hf O O Hf O O O O O O Hf Hf O O O O Hf Hf O O O O O O O O O O Hf O O O O O Hf Hf Hf Hf O Hf O Hf O O O O O Hf Be O O O O O Be O Be Ge O O Ge Ge Ge Be O O O O", "tags": "10010000100000111011110111110010001010000100001011110011000110000111010121122221211111121222112222112211111121212121211121222121221122221212122111111111111111111111", "positions_angstrom": [[0.848, 0.284, 12.35], [1.394, 6.51, 7.285], [8.62, 4.161, 5.028], [10.268, 7.348, 10.821], [8.257, 10.079, 8.567], [5.277, 7.773, 5.499], [3.845, 8.242, 6.067], [9.301, 0.424, 6.466], [5.129, 8.524, 9.821], [4.896, 7.31, 8.778], [1.675, 0.043, 8.653], [8.517, 4.153, 8.156], [9.757, 8.275, 7.199], [2.667, 0.768, 7.616], [8.558, 9.974, 10.153], [6.421, 3.045, 11.196], [5.277, 4.16, 11.355], [6.628, 7.547, 6.353], [4.355, 6.057, 9.708], [10.449, 1.498, 11.587], [3.799, 2.208, 9.572], [6.281, 8.344, 10.937], [4.367, 3.67, 6.07], [4.5, 9.051, 13.348], [9.311, 0.784, 10.684], [9.481, 6.101, 11.453], [7.95, 5.632, 11.115], [7.39, 6.063, 12.778], [2.022, 5.938, 5.902], [6.277, 7.185, 7.92], [7.163, 9.704, 10.92], [3.202, 4.806, 5.936], [3.911, 0.792, 6.606], [8.727, 9.536, 7.117], [6.376, 2.49, 9.651], [3.847, 7.892, 7.671], [2.366, 0.171, 11.754], [3.892, 2.138, 5.648], [4.679, 3.568, 7.66], [0.535, 7.675, 8.005], [0.061, 2.708, 6.196], [8.363, 3.961, 14.263], [7.195, 4.681, 5.698], [7.486, 8.92, 6.285], [1.434, 8.998, 8.249], [0.747, 5.16, 5.186], [9.438, 8.692, 10.518], [3.81, 9.864, 5.825], [0.284, 6.901, 9.384], [6.493, 1.823, 12.266], [5.527, 8.383, 12.351], [1.099, 2.276, 10.683], [7.202, 4.192, 7.236], [10.064, 4.243, 5.847], [7.045, 6.953, 10.605], [4.034, 5.214, 11.106], [5.148, 2.332, 8.588], [7.341, 6.294, 5.637], [0.371, 0.977, 8.452], [2.722, 2.61, 10.721], [2.267, 10.362, 10.17], [2.702, 7.331, 5.313], [9.688, 4.899, 7.299], [8.979, 2.593, 8.272], [5.714, 4.137, 5.22], [0.894, 7.777, 11.872], [2.768, 4.203, 10.885], [8.185, 4.972, 9.518], [9.943, 1.676, 7.321], [3.709, 6.022, 12.436], [5.21, 1.019, 7.601], [2.972, 9.447, 12.723], [10.008, 0.943, 22.972], [2.833, 2.17, 18.473], [10.039, 4.633, 19.251], [1.259, 3.336, 20.956], [3.011, 4.753, 21.438], [1.258, 2.091, 22.544], [8.264, 7.335, 22.547], [8.651, 3.031, 18.898], [6.51, 4.754, 21.437], [6.897, 3.354, 16.272], [8.533, 6.889, 18.181], [8.258, 8.755, 18.673], [1.597, 9.854, 17.126], [3.051, 0.642, 17.111], [5.898, 7.631, 18.196], [8.27, 8.585, 20.965], [7.208, 7.617, 15.078], [1.26, 5.864, 21.157], [10.011, 9.999, 21.45], [1.262, 8.585, 20.964], [1.319, 3.352, 18.836], [3.318, 7.6, 18.984], [10.014, 8.632, 22.927], [3.01, 8.634, 22.92], [8.26, 2.088, 22.542], [3.008, 3.386, 22.913], [4.84, 0.871, 18.185], [5.358, 7.712, 16.155], [10.009, 3.384, 22.918], [4.759, 0.615, 21.154], [10.035, 9.45, 19.258], [6.896, 2.393, 18.152], [6.671, 9.849, 19.392], [1.215, 4.272, 17.04], [1.162, 8.344, 13.671], [4.883, 2.808, 18.784], [4.762, 5.868, 21.149], [2.525, 2.004, 15.754], [6.507, 3.385, 22.908], [3.174, 4.599, 19.294], [3.008, 10.002, 21.446], [1.43, 8.66, 18.713], [3.015, 6.191, 22.966], [6.082, 4.683, 19.304], [8.262, 0.612, 21.158], [8.648, 3.975, 17.115], [9.704, 2.386, 12.641], [0.787, 7.079, 17.75], [3.009, 0.945, 22.969], [9.944, 8.626, 14.581], [1.258, 0.613, 21.159], [4.757, 3.341, 20.954], [6.509, 10.002, 21.446], [6.3, 5.189, 15.432], [6.511, 6.191, 22.965], [4.934, 3.63, 16.924], [8.266, 3.336, 20.956], [8.262, 5.864, 21.154], [4.556, 6.071, 18.785], [4.797, 9.329, 18.836], [4.758, 2.091, 22.538], [4.763, 7.338, 22.544], [10.01, 6.189, 22.97], [10.011, 4.751, 21.442], [10.293, 2.045, 18.727], [1.262, 7.336, 22.549], [4.408, 9.35, 16.817], [6.512, 8.633, 22.918], [8.122, 9.475, 16.779], [4.761, 8.59, 20.962], [6.507, 0.945, 22.966], [9.904, 5.786, 17.39], [4.522, 4.83, 15.926], [4.239, 8.018, 14.53], [9.319, 5.874, 15.343], [4.301, 6.143, 16.774], [3.347, 4.607, 14.869], [7.773, 3.909, 11.611], [8.603, 3.333, 12.853], [7.841, 10.197, 13.875], [9.793, 4.457, 14.721], [1.96, 3.646, 15.492], [3.177, 1.563, 11.947], [6.606, 1.871, 15.097], [8.356, 9.044, 15.112], [7.691, 5.823, 14.442], [6.53, 0.843, 13.724], [2.988, 5.834, 13.786], [2.943, 10.05, 19.348], [5.024, 10.486, 13.873], [0.632, 3.876, 14.452], [1.855, 6.746, 14.295]]}, "structure_after_r2SCAN": {"cell_angstrom": [10.5, 10.5, 28.0], "elements": "O O O Si O O Si O O Si Si Si O O Si Si O Si O Si O Si Si Si O O Si O Si O O O Si Si O O Si O O Si O O Si O O O O O O O O O O Si O Si Si O O Si O O O O O O O O Si O O O O O O O Hf Hf Hf Hf Hf Hf O Hf O Hf O O O O Hf O Hf O O O Hf O O Hf O O O O O O Hf Hf O O O O Hf Hf O O O O O O O O O O Hf O O O O O Hf Hf Hf Hf O Hf O Hf O O O O O Hf Be O O O O O Be O Be Ge O O Ge Ge Ge Be O O O O", "tags": "10010000100000111011110111110010001010000100001011110011000110000111010121122221211111121222112222112211111121212121211121222121221122221212122111111111111111111111", "positions_angstrom": [[0.863, 0.387, 12.314], [1.394, 6.51, 7.285], [8.62, 4.161, 5.028], [10.342, 7.42, 10.843], [8.257, 10.079, 8.567], [5.277, 7.773, 5.499], [3.845, 8.242, 6.067], [9.301, 0.424, 6.466], [5.124, 8.541, 9.81], [4.896, 7.31, 8.778], [1.675, 0.043, 8.653], [8.517, 4.153, 8.156], [9.757, 8.275, 7.199], [2.667, 0.768, 7.616], [8.602, 10.022, 10.148], [6.453, 3.147, 11.143], [5.289, 4.228, 11.332], [6.628, 7.547, 6.353], [4.361, 6.054, 9.656], [10.458, 1.584, 11.549], [3.811, 2.243, 9.575], [6.311, 8.401, 10.892], [4.367, 3.67, 6.07], [4.58, 9.226, 13.281], [9.311, 0.865, 10.664], [9.532, 6.17, 11.449], [7.998, 5.726, 11.07], [7.444, 6.233, 12.716], [2.022, 5.938, 5.902], [6.277, 7.185, 7.92], [7.2, 9.749, 10.892], [3.202, 4.806, 5.936], [3.911, 0.792, 6.606], [8.727, 9.536, 7.117], [6.397, 2.569, 9.61], [3.847, 7.892, 7.671], [2.373, 0.29, 11.72], [3.892, 2.138, 5.648], [4.679, 3.568, 7.66], [0.535, 7.675, 8.005], [0.061, 2.708, 6.196], [8.562, 4.186, 14.218], [7.195, 4.681, 5.698], [7.486, 8.92, 6.285], [1.434, 8.998, 8.249], [0.747, 5.16, 5.186], [9.531, 8.783, 10.558], [3.81, 9.864, 5.825], [0.299, 6.933, 9.398], [6.501, 1.896, 12.161], [5.58, 8.479, 12.322], [1.107, 2.353, 10.632], [7.202, 4.192, 7.236], [10.064, 4.243, 5.847], [7.077, 7.017, 10.533], [4.053, 5.275, 11.069], [5.148, 2.332, 8.588], [7.341, 6.294, 5.637], [0.371, 0.977, 8.452], [2.725, 2.694, 10.693], [2.286, 10.407, 10.16], [2.702, 7.331, 5.313], [9.688, 4.899, 7.299], [8.979, 2.593, 8.272], [5.714, 4.137, 5.22], [1.004, 7.819, 11.873], [2.774, 4.281, 10.875], [8.216, 5.005, 9.505], [9.943, 1.676, 7.321], [3.771, 6.168, 12.348], [5.21, 1.019, 7.601], [3.055, 9.601, 12.671], [10.464, 1.366, 22.773], [3.255, 2.523, 18.334], [10.461, 5.039, 19.048], [1.715, 3.759, 20.757], [3.467, 5.176, 21.238], [1.714, 2.513, 22.345], [8.72, 7.758, 22.348], [9.072, 3.433, 18.699], [6.967, 5.177, 21.238], [7.258, 3.656, 16.074], [8.957, 7.288, 17.953], [8.723, 9.149, 18.481], [2.015, 10.118, 16.925], [3.435, 0.945, 16.983], [6.27, 7.962, 17.936], [8.726, 9.007, 20.766], [7.47, 7.952, 14.938], [1.716, 6.286, 20.958], [10.467, 10.422, 21.251], [1.718, 9.008, 20.765], [1.756, 3.734, 18.652], [3.76, 7.96, 18.844], [10.47, 9.054, 22.728], [3.466, 9.056, 22.721], [8.716, 2.511, 22.343], [3.464, 3.809, 22.713], [5.276, 1.209, 17.98], [5.6, 7.988, 15.951], [10.465, 3.807, 22.718], [5.215, 1.038, 20.954], [10.495, 9.836, 19.064], [7.314, 2.751, 17.987], [7.115, 10.201, 19.197], [1.574, 4.615, 16.858], [1.409, 8.392, 13.648], [5.306, 3.122, 18.619], [5.218, 6.29, 20.95], [2.805, 2.266, 15.64], [6.964, 3.807, 22.709], [3.585, 4.977, 19.121], [3.464, 10.424, 21.247], [1.872, 8.977, 18.532], [3.471, 6.613, 22.766], [6.544, 5.081, 19.114], [8.718, 1.034, 20.959], [9.037, 4.329, 16.909], [9.732, 2.499, 12.598], [1.216, 7.392, 17.587], [3.466, 1.368, 22.769], [10.213, 8.89, 14.49], [1.714, 1.036, 20.96], [5.213, 3.764, 20.755], [6.965, 10.425, 21.247], [6.599, 5.527, 15.371], [6.968, 6.614, 22.766], [5.299, 3.938, 16.79], [8.722, 3.759, 20.757], [8.718, 6.287, 20.954], [4.985, 6.413, 18.594], [5.248, 9.676, 18.625], [5.214, 2.514, 22.339], [5.219, 7.76, 22.345], [10.466, 6.612, 22.771], [10.467, 5.174, 21.243], [10.712, 2.445, 18.565], [1.718, 7.759, 22.349], [4.783, 9.681, 16.625], [6.969, 9.056, 22.718], [8.521, 9.887, 16.62], [5.217, 9.012, 20.762], [6.963, 1.367, 22.767], [10.303, 6.15, 17.173], [4.798, 5.096, 15.812], [4.242, 8.212, 14.469], [9.615, 6.168, 15.113], [4.566, 6.428, 16.623], [3.641, 4.804, 14.749], [7.778, 4.03, 11.618], [8.692, 3.505, 12.816], [8.032, 10.466, 13.75], [10.03, 4.68, 14.602], [2.217, 3.88, 15.331], [3.173, 1.679, 11.939], [6.754, 2.144, 14.97], [8.636, 9.364, 14.976], [7.946, 6.133, 14.336], [6.654, 1.033, 13.66], [3.155, 5.974, 13.726], [3.38, 10.428, 19.129], [5.178, 10.614, 13.851], [0.833, 4.006, 14.342], [1.946, 6.743, 14.3]]}, "run_times": ["melt and quench of 2 cells with the learned potential PET-MAD, 64 runs (164 atoms): 3,076 to 6,267 s each on 4 vCPUs (AMD EPYC).", "r²SCAN relaxation, 128 runs (164 atoms): 103 to 547 s each on 16 vCPUs (AMD EPYC, Intel Xeon).", "HSE06 single point, 4 runs (164 atoms): 415 to 1,285 s each on 16 vCPUs (AMD EPYC, Intel Xeon)."]}